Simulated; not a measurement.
{"material": "amorphous Zr₀.₈Mg₀.₂O₁.₅₄N₀.₁₇ on GaN", "family": "amorphous insulators on GaN and silicon carbide", "design": {"channel": "GaN", "host": "Zr", "guest": "Mg", "share": 0.2, "nitrogen": 0.1}, "what": "one periodic stack of amorphous Zr₀.₈Mg₀.₂O₁.₅₄N₀.₁₇ and GaN(0001), with two interfaces", "formula": "Ga120Mg8Zr32H18N128O69", "method": "Quenched from the melt with the learned potential PET-MAD, and partly relaxed in r²SCAN with the channel's inner planes held. The barriers use this stack's line-up, HSE06 edges for the channel, and dielectric-dependent PBE0 edges for the vibrating glass. The channel is two mirrored halves, whose backs are capped with hydrogen and face each other across a gap.", "check_against_measurements": {"summary": "Barriers for holes were compared with 18 photoemission values from three groups, mostly of simple oxides on GaN. A change of insulator within one group's values was 0.63 eV off, against 1.03 eV for predicting no change, but among the metal oxides alone it was hardly better than predicting no change. Barriers for electrons failed the same check (1.6 eV off, no better than no change), and oxynitrides, the interface's own dipole and the other properties are unchecked.", "properties": {"barrier for holes": {"bar": "missed, with an error in a change of 0.63 eV, where 0.5 was allowed and predicting no change gives 1.03", "least_change_taken_as_resolved": "0.65 eV"}}, "failed": {"barrier for electrons": "an error in a change of 1.63 eV, against a bar of 0.50 and 1.60 for predicting no change"}}, "known_limit": "Against 12 measured cases on GaN and SiC, ten of this method's conduction edges were within about 0.8 eV, as often high as low. MgO's was about 3 eV too low, and that of an oxide of Al and Ti 1.5 eV too high. So a change in the barrier for electrons between insulators was no better than predicting none.", "caveats": ["By our own rule, a cell is partly crystallised if its cations' strongest Bragg peak is over half a perfect crystal's. Glassy ones have 0.15 to 0.4 of it, and some lie between.", "The hybrid's gaps of these glasses can miss those of real films by about 2 eV either way. Silica's is 9.9 eV against a measured 8.9 (Afanas'ev and Stesmans, 2000), and MgO's barriers on GaN are 2.3 eV for holes and 0.1 for electrons, against a measured 1.2 and 2.8 (Supardan and colleagues, 2019)."], "against_photoemission": "This very pair wasn't compared. In the check's ZrO₂ on GaN, the insulator's conduction edge over the channel's valence edge is 0.32 eV below one group's measured value, and the barrier for holes is 0.75 eV above one group's measured value. Nitrogen moves the valence edge, and this design may miss by another amount.", "quench_ps": 13.8, "partly_crystallised": false, "strongest_bragg_peak_of_the_cations": 0.283, "barriers_ev": {"electrons": 1.293, "holes": 0.571}, "r2scan_gap_at_one_k_point_ev": 1.973, "largest_force_left_ev_angstrom": 0.506, "structure_from_learned_potential": {"lattice_angstrom": [[9.567, 5.524, 0.0], [-9.567, 5.524, 0.0], [0.0, 0.0, 44.663]], "sites_fractional": [["Ga", 0.0028, 0.4946, 0.6294], ["Ga", 0.1676, 0.829, 0.6285], ["Ga", 0.999, 0.9935, 0.6299], ["Ga", 0.1648, 0.3296, 0.6276], ["Ga", 0.3388, 0.666, 0.6278], ["Ga", 0.3335, 0.1625, 0.6286], ["Ga", 0.5001, 0.4977, 0.6293], ["Ga", 0.6701, 0.8327, 0.6273], ["Ga", 0.5021, 0.9969, 0.6281], ["Ga", 0.6675, 0.3275, 0.6287], ["Ga", 0.8382, 0.6655, 0.6265], ["Ga", 0.8379, 0.165, 0.6281], ["N", 0.1689, 0.6634, 0.6144], ["N", 0.3341, 0.9974, 0.6142], ["N", 0.1659, 0.1613, 0.6148], ["N", 0.334, 0.4966, 0.6139], ["N", 0.5029, 0.8323, 0.6133], ["N", 0.501, 0.3308, 0.6151], ["N", 0.6674, 0.6622, 0.6144], ["N", 0.8371, 0.9986, 0.6137], ["N", 0.6694, 0.1634, 0.614], ["N", 0.8348, 0.4951, 0.6141], ["N", 0.0042, 0.8326, 0.6134], ["N", 0.0013, 0.3307, 0.6132], ["Ga", 0.1667, 0.6661, 0.5705], ["Ga", 0.3332, 0.9996, 0.5703], ["Ga", 0.1661, 0.1654, 0.5706], ["Ga", 0.3334, 0.4996, 0.5702], ["Ga", 0.5003, 0.8334, 0.5699], ["Ga", 0.5003, 0.3332, 0.5706], ["Ga", 0.6665, 0.6658, 0.5702], ["Ga", 0.8343, 0.0002, 0.5702], ["Ga", 0.6672, 0.1663, 0.5703], ["Ga", 0.8337, 0.4989, 0.5703], ["Ga", 0.001, 0.834, 0.57], ["Ga", 0.0, 0.3332, 0.5699], ["N", 0.0, 0.5, 0.5557], ["N", 0.1667, 0.8333, 0.5557], ["N", 0.0, 0.0, 0.5557], ["N", 0.1667, 0.3333, 0.5557], ["N", 0.3333, 0.6667, 0.5557], ["N", 0.3333, 0.1667, 0.5557], ["N", 0.5, 0.5, 0.5557], ["N", 0.6667, 0.8333, 0.5557], ["N", 0.5, 0.0, 0.5557], ["N", 0.6667, 0.3333, 0.5557], ["N", 0.8333, 0.6667, 0.5557], ["N", 0.8333, 0.1667, 0.5557], ["Ga", 0.0, 0.5, 0.5119], ["Ga", 0.1667, 0.8333, 0.5119], ["Ga", 0.0, 0.0, 0.5119], ["Ga", 0.1667, 0.3333, 0.5119], ["Ga", 0.3333, 0.6667, 0.5119], ["Ga", 0.3333, 0.1667, 0.5119], ["Ga", 0.5, 0.5, 0.5119], ["Ga", 0.6667, 0.8333, 0.5119], ["Ga", 0.5, 0.0, 0.5119], ["Ga", 0.6667, 0.3333, 0.5119], ["Ga", 0.8333, 0.6667, 0.5119], ["Ga", 0.8333, 0.1667, 0.5119], ["N", 0.1667, 0.6667, 0.4976], ["N", 0.3333, 1.0, 0.4976], ["N", 0.1667, 0.1667, 0.4976], ["N", 0.3333, 0.5, 0.4976], ["N", 0.5, 0.8333, 0.4976], ["N", 0.5, 0.3333, 0.4976], ["N", 0.6667, 0.6667, 0.4976], ["N", 0.8333, 1.0, 0.4976], ["N", 0.6667, 0.1667, 0.4976], ["N", 0.8333, 0.5, 0.4976], ["N", 0.0, 0.8333, 0.4976], ["N", 1.0, 0.3333, 0.4976], ["Ga", 0.1667, 0.6667, 0.4538], ["Ga", 0.3333, 1.0, 0.4538], ["Ga", 0.1667, 0.1667, 0.4538], ["Ga", 0.3333, 0.5, 0.4538], ["Ga", 0.5, 0.8333, 0.4538], ["Ga", 0.5, 0.3333, 0.4538], ["Ga", 0.6667, 0.6667, 0.4538], ["Ga", 0.8333, 1.0, 0.4538], ["Ga", 0.6667, 0.1667, 0.4538], ["Ga", 0.8333, 0.5, 0.4538], ["Ga", 0.0, 0.8333, 0.4538], ["Ga", 1.0, 0.3333, 0.4538], ["N", 0.0, 0.5, 0.4394], ["N", 0.1667, 0.8333, 0.4394], ["N", 0.0, 0.0, 0.4394], ["N", 0.1667, 0.3333, 0.4394], ["N", 0.3333, 0.6667, 0.4394], ["N", 0.3333, 0.1667, 0.4394], ["N", 0.5, 0.5, 0.4394], ["N", 0.6667, 0.8333, 0.4394], ["N", 0.5, 0.0, 0.4394], ["N", 0.6667, 0.3333, 0.4394], ["N", 0.8333, 0.6667, 0.4394], ["N", 0.8333, 0.1667, 0.4394], ["Ga", 0.0, 0.5, 0.3956], ["Ga", 0.1667, 0.8333, 0.3956], ["Ga", 0.0, 0.0, 0.3956], ["Ga", 0.1667, 0.3333, 0.3956], ["Ga", 0.3333, 0.6667, 0.3956], ["Ga", 0.3333, 0.1667, 0.3956], ["Ga", 0.5, 0.5, 0.3956], ["Ga", 0.6667, 0.8333, 0.3956], ["Ga", 0.5, 0.0, 0.3956], ["Ga", 0.6667, 0.3333, 0.3956], ["Ga", 0.8333, 0.6667, 0.3956], ["Ga", 0.8333, 0.1667, 0.3956], ["N", 0.1667, 0.6667, 0.3813], ["N", 0.3333, 1.0, 0.3813], ["N", 0.1667, 0.1667, 0.3813], ["N", 0.3333, 0.5, 0.3813], ["N", 0.5, 0.8333, 0.3813], ["N", 0.5, 0.3333, 0.3813], ["N", 0.6667, 0.6667, 0.3813], ["N", 0.8333, 1.0, 0.3813], ["N", 0.6667, 0.1667, 0.3813], ["N", 0.8333, 0.5, 0.3813], ["N", 0.0, 0.8333, 0.3813], ["N", 1.0, 0.3333, 0.3813], ["H", 0.3333, 1.0, 0.3584], ["H", 0.1667, 0.1667, 0.3584], ["H", 0.3333, 0.5, 0.3584], ["H", 0.5, 0.8333, 0.3584], ["H", 0.6667, 0.6667, 0.3584], ["H", 0.6667, 0.1667, 0.3584], ["H", 0.8333, 0.5, 0.3584], ["H", 0.0, 0.8333, 0.3584], ["H", 1.0, 0.3333, 0.3584], ["Ga", 0.9959, 0.5031, 0.9993], ["Ga", 0.1732, 0.8322, 0.9999], ["Ga", 0.9992, 0.9995, 0.0012], ["Ga", 0.1682, 0.3337, 0.0004], ["Ga", 0.3258, 0.6595, 0.9987], ["Ga", 0.3306, 0.1655, 0.0003], ["Ga", 0.5011, 0.5057, 0.9997], ["Ga", 0.6573, 0.837, 0.001], ["Ga", 0.5016, 0.0092, 0.0006], ["Ga", 0.6654, 0.3369, 0.0019], ["Ga", 0.8296, 0.6709, 0.001], ["Ga", 0.8331, 0.1672, 0.0], ["N", 0.1635, 0.663, 0.0144], ["N", 0.3332, 0.0013, 0.0153], ["N", 0.1652, 0.1673, 0.0149], ["N", 0.3321, 0.4996, 0.0143], ["N", 0.4894, 0.8334, 0.014], ["N", 0.4968, 0.3362, 0.014], ["N", 0.6645, 0.6727, 0.0149], ["N", 0.8306, 0.9989, 0.0144], ["N", 0.6699, 0.1715, 0.0148], ["N", 0.8318, 0.5044, 0.0147], ["N", 0.003, 0.8329, 0.0134], ["N", 0.0003, 0.3366, 0.0129], ["Ga", 0.1666, 0.6662, 0.058], ["Ga", 0.3334, 1.0, 0.0585], ["Ga", 0.167, 0.167, 0.0584], ["Ga", 0.3334, 0.5003, 0.0581], ["Ga", 0.4979, 0.833, 0.0579], ["Ga", 0.4991, 0.3338, 0.0581], ["Ga", 0.6662, 0.6673, 0.0584], ["Ga", 0.8329, 0.9997, 0.0582], ["Ga", 0.6671, 0.1669, 0.0585], ["Ga", 0.8337, 0.5008, 0.0584], ["Ga", 0.0009, 0.8332, 0.0579], ["Ga", 0.0003, 0.3341, 0.0576], ["N", 0.0, 0.5, 0.0725], ["N", 0.1667, 0.8333, 0.0725], ["N", 0.0, 0.0, 0.0725], ["N", 0.1667, 0.3333, 0.0725], ["N", 0.3333, 0.6667, 0.0725], ["N", 0.3333, 0.1667, 0.0725], ["N", 0.5, 0.5, 0.0725], ["N", 0.6667, 0.8333, 0.0725], ["N", 0.5, 0.0, 0.0725], ["N", 0.6667, 0.3333, 0.0725], ["N", 0.8333, 0.6667, 0.0725], ["N", 0.8333, 0.1667, 0.0725], ["Ga", 0.0, 0.5, 0.1163], ["Ga", 0.1667, 0.8333, 0.1163], ["Ga", 0.0, 0.0, 0.1163], ["Ga", 0.1667, 0.3333, 0.1163], ["Ga", 0.3333, 0.6667, 0.1163], ["Ga", 0.3333, 0.1667, 0.1163], ["Ga", 0.5, 0.5, 0.1163], ["Ga", 0.6667, 0.8333, 0.1163], ["Ga", 0.5, 0.0, 0.1163], ["Ga", 0.6667, 0.3333, 0.1163], ["Ga", 0.8333, 0.6667, 0.1163], ["Ga", 0.8333, 0.1667, 0.1163], ["N", 0.1667, 0.6667, 0.1306], ["N", 0.3333, 1.0, 0.1306], ["N", 0.1667, 0.1667, 0.1306], ["N", 0.3333, 0.5, 0.1306], ["N", 0.5, 0.8333, 0.1306], ["N", 0.5, 0.3333, 0.1306], ["N", 0.6667, 0.6667, 0.1306], ["N", 0.8333, 1.0, 0.1306], ["N", 0.6667, 0.1667, 0.1306], ["N", 0.8333, 0.5, 0.1306], ["N", 0.0, 0.8333, 0.1306], ["N", 1.0, 0.3333, 0.1306], ["Ga", 0.1667, 0.6667, 0.1745], ["Ga", 0.3333, 1.0, 0.1745], ["Ga", 0.1667, 0.1667, 0.1745], ["Ga", 0.3333, 0.5, 0.1745], ["Ga", 0.5, 0.8333, 0.1745], ["Ga", 0.5, 0.3333, 0.1745], ["Ga", 0.6667, 0.6667, 0.1745], ["Ga", 0.8333, 1.0, 0.1745], ["Ga", 0.6667, 0.1667, 0.1745], ["Ga", 0.8333, 0.5, 0.1745], ["Ga", 0.0, 0.8333, 0.1745], ["Ga", 1.0, 0.3333, 0.1745], ["N", 0.0, 0.5, 0.1888], ["N", 0.1667, 0.8333, 0.1888], ["N", 0.0, 0.0, 0.1888], ["N", 0.1667, 0.3333, 0.1888], ["N", 0.3333, 0.6667, 0.1888], ["N", 0.3333, 0.1667, 0.1888], ["N", 0.5, 0.5, 0.1888], ["N", 0.6667, 0.8333, 0.1888], ["N", 0.5, 0.0, 0.1888], ["N", 0.6667, 0.3333, 0.1888], ["N", 0.8333, 0.6667, 0.1888], ["N", 0.8333, 0.1667, 0.1888], ["Ga", 0.0, 0.5, 0.2326], ["Ga", 0.1667, 0.8333, 0.2326], ["Ga", 0.0, 0.0, 0.2326], ["Ga", 0.1667, 0.3333, 0.2326], ["Ga", 0.3333, 0.6667, 0.2326], ["Ga", 0.3333, 0.1667, 0.2326], ["Ga", 0.5, 0.5, 0.2326], ["Ga", 0.6667, 0.8333, 0.2326], ["Ga", 0.5, 0.0, 0.2326], ["Ga", 0.6667, 0.3333, 0.2326], ["Ga", 0.8333, 0.6667, 0.2326], ["Ga", 0.8333, 0.1667, 0.2326], ["N", 0.1667, 0.6667, 0.2469], ["N", 0.3333, 1.0, 0.2469], ["N", 0.1667, 0.1667, 0.2469], ["N", 0.3333, 0.5, 0.2469], ["N", 0.5, 0.8333, 0.2469], ["N", 0.5, 0.3333, 0.2469], ["N", 0.6667, 0.6667, 0.2469], ["N", 0.8333, 1.0, 0.2469], ["N", 0.6667, 0.1667, 0.2469], ["N", 0.8333, 0.5, 0.2469], ["N", 0.0, 0.8333, 0.2469], ["N", 1.0, 0.3333, 0.2469], ["H", 0.3333, 1.0, 0.2698], ["H", 0.1667, 0.1667, 0.2698], ["H", 0.3333, 0.5, 0.2698], ["H", 0.5, 0.8333, 0.2698], ["H", 0.6667, 0.6667, 0.2698], ["H", 0.6667, 0.1667, 0.2698], ["H", 0.8333, 0.5, 0.2698], ["H", 0.0, 0.8333, 0.2698], ["H", 1.0, 0.3333, 0.2698], ["Zr", 0.5025, 0.1935, 0.9303], ["Zr", 0.3536, 0.4289, 0.7671], ["O", 0.6229, 0.8455, 0.9596], ["Zr", 0.3432, 0.9952, 0.6965], ["N", 0.9329, 0.2212, 0.8941], ["O", 0.1804, 0.3263, 0.9578], ["O", 0.3305, 0.1658, 0.6716], ["O", 0.8047, 0.0457, 0.8395], ["Zr", 0.1894, 0.635, 0.6948], ["Zr", 0.1372, 0.8981, 0.8091], ["O", 0.8593, 0.463, 0.7975], ["O", 0.7054, 0.8256, 0.785], ["O", 0.5131, 0.9444, 0.776], ["O", 0.6745, 0.8336, 0.6681], ["O", 0.7846, 0.9239, 0.9115], ["O", 0.3232, 0.8137, 0.7241], ["Zr", 0.9116, 0.0276, 0.8746], ["O", 0.8481, 0.1614, 0.6698], ["O", 0.87, 0.6666, 0.6673], ["N", 0.2715, 0.0279, 0.8449], ["Mg", 0.4002, 0.8416, 0.9456], ["O", 0.7312, 0.5484, 0.8469], ["O", 0.7138, 0.2556, 0.8414], ["Zr", 0.0129, 0.1729, 0.9353], ["Zr", 0.805, 0.5108, 0.934], ["O", 0.0198, 0.0091, 0.7939], ["O", 0.6407, 0.8228, 0.7242], ["O", 0.667, 0.3546, 0.9047], ["O", 0.558, 0.6476, 0.8433], ["N", 0.5925, 0.0866, 0.9002], ["Zr", 0.6446, 0.0718, 0.8156], ["O", 0.0446, 0.6712, 0.7173], ["Zr", 0.401, 0.9585, 0.8761], ["O", 0.1141, 0.5788, 0.7704], ["Zr", 0.9238, 0.5764, 0.7567], ["Mg", 0.3777, 0.1849, 0.813], ["O", 0.3218, 0.795, 0.9044], ["N", 0.0938, 0.0873, 0.9037], ["O", 0.4796, 0.3178, 0.8494], ["O", 0.8997, 0.8925, 0.7305], ["O", 0.9992, 0.7551, 0.779], ["Mg", 0.455, 0.0847, 0.763], ["O", 0.0384, 0.6998, 0.8388], ["O", 0.2106, 0.8292, 0.9589], ["O", 0.505, 0.5461, 0.9592], ["O", 0.8743, 0.3905, 0.7254], ["Zr", 0.5489, 0.4919, 0.875], ["O", 0.8463, 0.1553, 0.9587], ["Mg", 0.4141, 0.699, 0.8319], ["O", 0.9281, 0.5026, 0.8959], ["Zr", 0.9232, 0.6871, 0.8744], ["O", 0.7976, 0.6672, 0.9594], ["O", 0.1579, 0.3146, 0.6693], ["O", 0.6791, 0.3232, 0.6706], ["O", 0.2702, 0.0508, 0.7791], ["Zr", 0.7683, 0.2636, 0.8835], ["O", 0.2517, 0.7918, 0.8035], ["O", 0.8892, 0.8397, 0.8529], ["Zr", 0.2741, 0.1767, 0.8756], ["Zr", 0.1316, 0.6425, 0.9244], ["Zr", 0.3173, 0.3249, 0.6915], ["O", 0.9796, 0.5279, 0.9576], ["O", 0.6654, 0.3497, 0.9607], ["Zr", 0.0758, 0.5636, 0.8149], ["O", 0.3279, 0.1353, 0.96], ["O", 0.0173, 0.0099, 0.9598], ["N", 0.0394, 0.7672, 0.9117], ["N", 0.7957, 0.6072, 0.7257], ["O", 0.478, 0.4925, 0.6715], ["O", 0.3773, 0.6166, 0.7875], ["O", 0.3566, 0.6748, 0.6693], ["O", 0.4309, 0.3442, 0.9132], ["O", 0.7646, 0.1015, 0.7211], ["Zr", 0.9881, 0.3094, 0.7036], ["O", 0.708, 0.5883, 0.7881], ["Zr", 0.6745, 0.7271, 0.9331], ["O", 0.4986, 0.9089, 0.8411], ["O", 0.0285, 0.1594, 0.7198], ["Zr", 0.1257, 0.3834, 0.8674], ["Mg", 0.6544, 0.1542, 0.6944], ["O", 0.8025, 0.1233, 0.7857], ["Zr", 0.6624, 0.402, 0.8124], ["N", 0.0076, 0.4815, 0.672], ["Mg", 0.6857, 0.0225, 0.9344], ["Zr", 0.8331, 0.4908, 0.691], ["Zr", 0.7344, 0.7338, 0.8197], ["Zr", 0.6969, 0.6955, 0.7476], ["O", 0.4573, 0.3699, 0.7926], ["O", 0.0106, 0.3564, 0.8279], ["O", 0.7372, 0.6168, 0.9027], ["Zr", 0.3436, 0.4739, 0.9278], ["O", 0.4919, 0.5533, 0.7348], ["O", 0.1837, 0.4755, 0.7179], ["O", 0.3044, 0.6411, 0.9566], ["O", 0.9721, 0.9567, 0.6711], ["O", 0.3113, 0.3988, 0.8763], ["Zr", 0.3274, 0.7496, 0.767], ["Mg", 0.5188, 0.6814, 0.6914], ["Zr", 0.8167, 0.9777, 0.6973], ["O", 0.1733, 0.4865, 0.9092], ["O", 0.0943, 0.1831, 0.8484], ["Zr", 0.1135, 0.084, 0.7502], ["O", 0.2213, 0.5789, 0.8464], ["N", 0.3292, 0.0613, 0.9047], ["Zr", 0.1544, 0.9683, 0.9326], ["O", 0.1697, 0.9772, 0.7205], ["O", 0.1755, 0.8282, 0.6707], ["O", 0.4978, 0.1254, 0.7222], ["O", 0.5559, 0.1929, 0.7981], ["O", 0.4978, 0.0112, 0.6691], ["Mg", 0.6881, 0.9729, 0.7559], ["O", 0.1488, 0.2746, 0.7784], ["Zr", 0.9892, 0.8132, 0.7006], ["O", 0.3021, 0.2674, 0.7349], ["O", 0.5087, 0.6313, 0.9051], ["O", 0.524, 0.0333, 0.9588], ["Zr", 0.9827, 0.1701, 0.8072]]}, "structure_after_r2scan": {"lattice_angstrom": [[9.567, 5.524, 0.0], [-9.567, 5.524, 0.0], [0.0, 0.0, 44.663]], "sites_fractional": [["Ga", 0.9975, 0.4955, 0.6298], ["Ga", 0.1651, 0.8292, 0.6275], ["Ga", 0.9947, 0.9947, 0.6288], ["Ga", 0.1645, 0.3312, 0.6284], ["Ga", 0.3341, 0.6648, 0.6285], ["Ga", 0.3319, 0.1637, 0.6273], ["Ga", 0.4999, 0.4987, 0.6273], ["Ga", 0.6664, 0.8323, 0.6274], ["Ga", 0.5003, 0.9982, 0.628], ["Ga", 0.6649, 0.3293, 0.6286], ["Ga", 0.8336, 0.664, 0.6278], ["Ga", 0.8316, 0.1628, 0.629], ["N", 0.1659, 0.6632, 0.6143], ["N", 0.3316, 0.9972, 0.6138], ["N", 0.1633, 0.1627, 0.6146], ["N", 0.3314, 0.4973, 0.6137], ["N", 0.4986, 0.8315, 0.6137], ["N", 0.499, 0.3307, 0.6139], ["N", 0.6673, 0.6646, 0.6138], ["N", 0.8324, 0.9987, 0.6135], ["N", 0.667, 0.1646, 0.6139], ["N", 0.832, 0.4965, 0.6139], ["N", 0.0001, 0.8314, 0.6136], ["N", 0.9984, 0.3297, 0.6143], ["Ga", 0.1664, 0.6658, 0.5705], ["Ga", 0.3332, 0.9996, 0.5701], ["Ga", 0.1659, 0.1661, 0.5705], ["Ga", 0.3328, 0.4999, 0.5702], ["Ga", 0.4996, 0.8331, 0.5702], ["Ga", 0.5004, 0.3332, 0.5702], ["Ga", 0.667, 0.6665, 0.5701], ["Ga", 0.8335, 0.0004, 0.5702], ["Ga", 0.6672, 0.1666, 0.5704], ["Ga", 0.8335, 0.4994, 0.5705], ["Ga", 0.0001, 0.8333, 0.5701], ["Ga", 0.9997, 0.3331, 0.5706], ["N", 0.0, 0.5, 0.5557], ["N", 0.1667, 0.8333, 0.5557], ["N", 0.0, 0.0, 0.5557], ["N", 0.1667, 0.3333, 0.5557], ["N", 0.3333, 0.6667, 0.5557], ["N", 0.3333, 0.1667, 0.5557], ["N", 0.5, 0.5, 0.5557], ["N", 0.6667, 0.8333, 0.5557], ["N", 0.5, 0.0, 0.5557], ["N", 0.6667, 0.3333, 0.5557], ["N", 0.8333, 0.6667, 0.5557], ["N", 0.8333, 0.1667, 0.5557], ["Ga", 0.0, 0.5, 0.5119], ["Ga", 0.1667, 0.8333, 0.5119], ["Ga", 0.0, 0.0, 0.5119], ["Ga", 0.1667, 0.3333, 0.5119], ["Ga", 0.3333, 0.6667, 0.5119], ["Ga", 0.3333, 0.1667, 0.5119], ["Ga", 0.5, 0.5, 0.5119], ["Ga", 0.6667, 0.8333, 0.5119], ["Ga", 0.5, 0.0, 0.5119], ["Ga", 0.6667, 0.3333, 0.5119], ["Ga", 0.8333, 0.6667, 0.5119], ["Ga", 0.8333, 0.1667, 0.5119], ["N", 0.1667, 0.6667, 0.4976], ["N", 0.3333, 1.0, 0.4976], ["N", 0.1667, 0.1667, 0.4976], ["N", 0.3333, 0.5, 0.4976], ["N", 0.5, 0.8333, 0.4976], ["N", 0.5, 0.3333, 0.4976], ["N", 0.6667, 0.6667, 0.4976], ["N", 0.8333, 1.0, 0.4976], ["N", 0.6667, 0.1667, 0.4976], ["N", 0.8333, 0.5, 0.4976], ["N", 0.0, 0.8333, 0.4976], ["N", 1.0, 0.3333, 0.4976], ["Ga", 0.1667, 0.6667, 0.4538], ["Ga", 0.3333, 1.0, 0.4538], ["Ga", 0.1667, 0.1667, 0.4538], ["Ga", 0.3333, 0.5, 0.4538], ["Ga", 0.5, 0.8333, 0.4538], ["Ga", 0.5, 0.3333, 0.4538], ["Ga", 0.6667, 0.6667, 0.4538], ["Ga", 0.8333, 1.0, 0.4538], ["Ga", 0.6667, 0.1667, 0.4538], ["Ga", 0.8333, 0.5, 0.4538], ["Ga", 0.0, 0.8333, 0.4538], ["Ga", 1.0, 0.3333, 0.4538], ["N", 0.0, 0.5, 0.4394], ["N", 0.1667, 0.8333, 0.4394], ["N", 0.0, 0.0, 0.4394], ["N", 0.1667, 0.3333, 0.4394], ["N", 0.3333, 0.6667, 0.4394], ["N", 0.3333, 0.1667, 0.4394], ["N", 0.5, 0.5, 0.4394], ["N", 0.6667, 0.8333, 0.4394], ["N", 0.5, 0.0, 0.4394], ["N", 0.6667, 0.3333, 0.4394], ["N", 0.8333, 0.6667, 0.4394], ["N", 0.8333, 0.1667, 0.4394], ["Ga", 0.0, 0.5, 0.3956], ["Ga", 0.1667, 0.8333, 0.3956], ["Ga", 0.0, 0.0, 0.3956], ["Ga", 0.1667, 0.3333, 0.3956], ["Ga", 0.3333, 0.6667, 0.3956], ["Ga", 0.3333, 0.1667, 0.3956], ["Ga", 0.5, 0.5, 0.3956], ["Ga", 0.6667, 0.8333, 0.3956], ["Ga", 0.5, 0.0, 0.3956], ["Ga", 0.6667, 0.3333, 0.3956], ["Ga", 0.8333, 0.6667, 0.3956], ["Ga", 0.8333, 0.1667, 0.3956], ["N", 0.1667, 0.6667, 0.3813], ["N", 0.3333, 1.0, 0.3813], ["N", 0.1667, 0.1667, 0.3813], ["N", 0.3333, 0.5, 0.3813], ["N", 0.5, 0.8333, 0.3813], ["N", 0.5, 0.3333, 0.3813], ["N", 0.6667, 0.6667, 0.3813], ["N", 0.8333, 1.0, 0.3813], ["N", 0.6667, 0.1667, 0.3813], ["N", 0.8333, 0.5, 0.3813], ["N", 0.0, 0.8333, 0.3813], ["N", 1.0, 0.3333, 0.3813], ["H", 0.3333, 1.0, 0.3584], ["H", 0.1667, 0.1667, 0.3584], ["H", 0.3333, 0.5, 0.3584], ["H", 0.5, 0.8333, 0.3584], ["H", 0.6667, 0.6667, 0.3584], ["H", 0.6667, 0.1667, 0.3584], ["H", 0.8333, 0.5, 0.3584], ["H", 0.0, 0.8333, 0.3584], ["H", 1.0, 0.3333, 0.3584], ["Ga", 0.9981, 0.5041, 0.9995], ["Ga", 0.1754, 0.8335, 0.9997], ["Ga", 0.002, 0.0004, 0.0009], ["Ga", 0.172, 0.3357, 0.0001], ["Ga", 0.3283, 0.6604, 0.9985], ["Ga", 0.3343, 0.1673, 0.9997], ["Ga", 0.5031, 0.5064, 0.9993], ["Ga", 0.6609, 0.8374, 0.0013], ["Ga", 0.5044, 0.0101, 0.0002], ["Ga", 0.6665, 0.337, 0.0017], ["Ga", 0.8319, 0.6701, 0.0008], ["Ga", 0.836, 0.1681, 0.0001], ["N", 0.1659, 0.6643, 0.0144], ["N", 0.336, 0.0029, 0.0151], ["N", 0.1685, 0.1686, 0.0146], ["N", 0.335, 0.5011, 0.0144], ["N", 0.4923, 0.8345, 0.0139], ["N", 0.499, 0.3375, 0.014], ["N", 0.6669, 0.6726, 0.0149], ["N", 0.8337, 1.0, 0.0146], ["N", 0.6722, 0.1722, 0.0148], ["N", 0.8332, 0.5038, 0.0148], ["N", 0.005, 0.8335, 0.0133], ["N", 0.0034, 0.3378, 0.0129], ["Ga", 0.1669, 0.6664, 0.0579], ["Ga", 0.3337, 0.0003, 0.0582], ["Ga", 0.1674, 0.1672, 0.0581], ["Ga", 0.3337, 0.5005, 0.0579], ["Ga", 0.4979, 0.8331, 0.0577], ["Ga", 0.4992, 0.3339, 0.0579], ["Ga", 0.6664, 0.6672, 0.0583], ["Ga", 0.8334, 0.9998, 0.0582], ["Ga", 0.6673, 0.167, 0.0583], ["Ga", 0.8337, 0.5007, 0.0583], ["Ga", 0.0011, 0.8332, 0.0577], ["Ga", 0.0007, 0.3343, 0.0575], ["N", 0.0, 0.5, 0.0725], ["N", 0.1667, 0.8333, 0.0725], ["N", 0.0, 0.0, 0.0725], ["N", 0.1667, 0.3333, 0.0725], ["N", 0.3333, 0.6667, 0.0725], ["N", 0.3333, 0.1667, 0.0725], ["N", 0.5, 0.5, 0.0725], ["N", 0.6667, 0.8333, 0.0725], ["N", 0.5, 0.0, 0.0725], ["N", 0.6667, 0.3333, 0.0725], ["N", 0.8333, 0.6667, 0.0725], ["N", 0.8333, 0.1667, 0.0725], ["Ga", 0.0, 0.5, 0.1163], ["Ga", 0.1667, 0.8333, 0.1163], ["Ga", 0.0, 0.0, 0.1163], ["Ga", 0.1667, 0.3333, 0.1163], ["Ga", 0.3333, 0.6667, 0.1163], ["Ga", 0.3333, 0.1667, 0.1163], ["Ga", 0.5, 0.5, 0.1163], ["Ga", 0.6667, 0.8333, 0.1163], ["Ga", 0.5, 0.0, 0.1163], ["Ga", 0.6667, 0.3333, 0.1163], ["Ga", 0.8333, 0.6667, 0.1163], ["Ga", 0.8333, 0.1667, 0.1163], ["N", 0.1667, 0.6667, 0.1306], ["N", 0.3333, 1.0, 0.1306], ["N", 0.1667, 0.1667, 0.1306], ["N", 0.3333, 0.5, 0.1306], ["N", 0.5, 0.8333, 0.1306], ["N", 0.5, 0.3333, 0.1306], ["N", 0.6667, 0.6667, 0.1306], ["N", 0.8333, 1.0, 0.1306], ["N", 0.6667, 0.1667, 0.1306], ["N", 0.8333, 0.5, 0.1306], ["N", 0.0, 0.8333, 0.1306], ["N", 1.0, 0.3333, 0.1306], ["Ga", 0.1667, 0.6667, 0.1745], ["Ga", 0.3333, 1.0, 0.1745], ["Ga", 0.1667, 0.1667, 0.1745], ["Ga", 0.3333, 0.5, 0.1745], ["Ga", 0.5, 0.8333, 0.1745], ["Ga", 0.5, 0.3333, 0.1745], ["Ga", 0.6667, 0.6667, 0.1745], ["Ga", 0.8333, 1.0, 0.1745], ["Ga", 0.6667, 0.1667, 0.1745], ["Ga", 0.8333, 0.5, 0.1745], ["Ga", 0.0, 0.8333, 0.1745], ["Ga", 1.0, 0.3333, 0.1745], ["N", 0.0, 0.5, 0.1888], ["N", 0.1667, 0.8333, 0.1888], ["N", 0.0, 0.0, 0.1888], ["N", 0.1667, 0.3333, 0.1888], ["N", 0.3333, 0.6667, 0.1888], ["N", 0.3333, 0.1667, 0.1888], ["N", 0.5, 0.5, 0.1888], ["N", 0.6667, 0.8333, 0.1888], ["N", 0.5, 0.0, 0.1888], ["N", 0.6667, 0.3333, 0.1888], ["N", 0.8333, 0.6667, 0.1888], ["N", 0.8333, 0.1667, 0.1888], ["Ga", 0.0, 0.5, 0.2326], ["Ga", 0.1667, 0.8333, 0.2326], ["Ga", 0.0, 0.0, 0.2326], ["Ga", 0.1667, 0.3333, 0.2326], ["Ga", 0.3333, 0.6667, 0.2326], ["Ga", 0.3333, 0.1667, 0.2326], ["Ga", 0.5, 0.5, 0.2326], ["Ga", 0.6667, 0.8333, 0.2326], ["Ga", 0.5, 0.0, 0.2326], ["Ga", 0.6667, 0.3333, 0.2326], ["Ga", 0.8333, 0.6667, 0.2326], ["Ga", 0.8333, 0.1667, 0.2326], ["N", 0.1667, 0.6667, 0.2469], ["N", 0.3333, 1.0, 0.2469], ["N", 0.1667, 0.1667, 0.2469], ["N", 0.3333, 0.5, 0.2469], ["N", 0.5, 0.8333, 0.2469], ["N", 0.5, 0.3333, 0.2469], ["N", 0.6667, 0.6667, 0.2469], ["N", 0.8333, 1.0, 0.2469], ["N", 0.6667, 0.1667, 0.2469], ["N", 0.8333, 0.5, 0.2469], ["N", 0.0, 0.8333, 0.2469], ["N", 1.0, 0.3333, 0.2469], ["H", 0.3333, 1.0, 0.2698], ["H", 0.1667, 0.1667, 0.2698], ["H", 0.3333, 0.5, 0.2698], ["H", 0.5, 0.8333, 0.2698], ["H", 0.6667, 0.6667, 0.2698], ["H", 0.6667, 0.1667, 0.2698], ["H", 0.8333, 0.5, 0.2698], ["H", 0.0, 0.8333, 0.2698], ["H", 1.0, 0.3333, 0.2698], ["Zr", 0.5107, 0.1912, 0.9293], ["Zr", 0.2673, 0.4304, 0.758], ["O", 0.6332, 0.844, 0.9602], ["Zr", 0.3447, 0.0053, 0.6952], ["N", 0.9398, 0.2213, 0.896], ["O", 0.1885, 0.3322, 0.9576], ["O", 0.3309, 0.1669, 0.6696], ["O", 0.7928, 0.0637, 0.8455], ["Zr", 0.1722, 0.6425, 0.6949], ["Zr", 0.1287, 0.926, 0.8122], ["O", 0.8619, 0.4648, 0.8002], ["O", 0.6584, 0.7755, 0.785], ["O", 0.4866, 0.9482, 0.7747], ["O", 0.6607, 0.8289, 0.668], ["O", 0.7941, 0.9199, 0.9114], ["O", 0.303, 0.8225, 0.7226], ["Zr", 0.9166, 0.0296, 0.8749], ["O", 0.8338, 0.1551, 0.6708], ["O", 0.8513, 0.6612, 0.6691], ["N", 0.2711, 0.0598, 0.8414], ["Mg", 0.4018, 0.842, 0.9455], ["O", 0.7435, 0.5587, 0.8481], ["O", 0.689, 0.2394, 0.8406], ["Zr", 0.0199, 0.1774, 0.9357], ["Zr", 0.8064, 0.5003, 0.9335], ["O", 0.9962, 0.0167, 0.7946], ["O", 0.6327, 0.768, 0.7262], ["O", 0.6891, 0.3343, 0.9048], ["O", 0.5732, 0.6575, 0.8418], ["N", 0.5913, 0.0618, 0.8995], ["Zr", 0.6104, 0.0643, 0.8129], ["O", 0.0019, 0.6625, 0.7196], ["Zr", 0.4029, 0.9484, 0.8769], ["O", 0.0872, 0.5967, 0.771], ["Zr", 0.8911, 0.5943, 0.7635], ["Mg", 0.3618, 0.2356, 0.8059], ["O", 0.3229, 0.7903, 0.9046], ["N", 0.1048, 0.0979, 0.9036], ["O", 0.481, 0.3469, 0.8431], ["O", 0.9088, 0.8904, 0.7289], ["O", 0.9422, 0.7582, 0.7897], ["Mg", 0.4315, 0.095, 0.7618], ["O", 0.0509, 0.706, 0.8428], ["O", 0.2161, 0.8332, 0.959], ["O", 0.508, 0.5445, 0.9587], ["O", 0.8333, 0.3351, 0.7182], ["Zr", 0.555, 0.5114, 0.8728], ["O", 0.8508, 0.1546, 0.9592], ["Mg", 0.4254, 0.6921, 0.8263], ["O", 0.947, 0.5252, 0.8974], ["Zr", 0.9297, 0.697, 0.8762], ["O", 0.8011, 0.6607, 0.9596], ["O", 0.1673, 0.3226, 0.6706], ["O", 0.6712, 0.3298, 0.6699], ["O", 0.246, 0.0688, 0.7772], ["Zr", 0.7641, 0.2263, 0.8809], ["O", 0.2262, 0.8154, 0.8016], ["O", 0.9061, 0.8533, 0.8508], ["Zr", 0.2841, 0.1907, 0.8756], ["Zr", 0.1313, 0.646, 0.9248], ["Zr", 0.3312, 0.331, 0.6913], ["O", 0.9814, 0.5281, 0.9581], ["O", 0.6636, 0.3454, 0.9606], ["Zr", 0.0721, 0.5711, 0.8166], ["O", 0.3397, 0.1425, 0.9592], ["O", 0.0234, 0.0117, 0.9598], ["N", 0.0512, 0.7843, 0.9121], ["N", 0.7289, 0.5418, 0.7325], ["O", 0.4833, 0.4959, 0.6684], ["O", 0.3524, 0.6307, 0.7805], ["O", 0.3367, 0.6668, 0.6703], ["O", 0.4498, 0.3506, 0.91], ["O", 0.6819, 0.0251, 0.7211], ["Zr", 0.9852, 0.3117, 0.7], ["O", 0.6896, 0.5533, 0.7902], ["Zr", 0.6818, 0.7242, 0.9338], ["O", 0.4805, 0.8987, 0.8381], ["O", 0.9732, 0.1439, 0.7212], ["Zr", 0.1275, 0.3893, 0.8674], ["Mg", 0.656, 0.1616, 0.6972], ["O", 0.7654, 0.0834, 0.7872], ["Zr", 0.6679, 0.3919, 0.8178], ["N", 0.0015, 0.4902, 0.6721], ["Mg", 0.6916, 0.0165, 0.9355], ["Zr", 0.8122, 0.4872, 0.6952], ["Zr", 0.756, 0.7318, 0.8158], ["Zr", 0.5945, 0.5948, 0.7518], ["O", 0.417, 0.415, 0.7797], ["O", 0.9894, 0.361, 0.8326], ["O", 0.7381, 0.6084, 0.9035], ["Zr", 0.3493, 0.48, 0.9269], ["O", 0.422, 0.5105, 0.7231], ["O", 0.1586, 0.4849, 0.7215], ["O", 0.31, 0.6426, 0.9566], ["O", 0.9645, 0.9613, 0.6695], ["O", 0.3158, 0.4067, 0.8766], ["Zr", 0.2967, 0.7655, 0.766], ["Mg", 0.5071, 0.6704, 0.6901], ["Zr", 0.7911, 0.9593, 0.7004], ["O", 0.1786, 0.4928, 0.9088], ["O", 0.0891, 0.1934, 0.8476], ["Zr", 0.0791, 0.0719, 0.7484], ["O", 0.232, 0.5745, 0.8414], ["N", 0.3388, 0.0654, 0.9025], ["Zr", 0.1641, 0.9775, 0.9323], ["O", 0.1683, 0.9883, 0.7183], ["O", 0.1663, 0.8271, 0.6701], ["O", 0.485, 0.1422, 0.7215], ["O", 0.5365, 0.2081, 0.7956], ["O", 0.4952, 0.0164, 0.6685], ["Mg", 0.6462, 0.9186, 0.7579], ["O", 0.0929, 0.2764, 0.7769], ["Zr", 0.9969, 0.8313, 0.6965], ["O", 0.2435, 0.2578, 0.7318], ["O", 0.5163, 0.6385, 0.9052], ["O", 0.529, 0.0324, 0.9585], ["Zr", 0.9544, 0.1695, 0.8093]]}, "definitions": "The barrier for holes is the channel's valence edge less the insulator's, and that for electrons is the insulator's conduction edge less the channel's. By our own rule, the glass's valence edge passes over one filled level for every 20 anions, which in oxides usually puts it 0.2 to 0.7 eV under the highest, and with nitrogen can put it further. Its conduction edge passes over up to as many empty levels that are spread over fewer than ten atoms.", "run_times": ["r²SCAN and HSE06 on the channel's crystal (4 atoms): 11 s on 16 vCPUs (Intel Xeon).", "melt, quench and vibrations of the glass with PET-MAD, 6 runs (106 atoms): 839 to 1,718 s each on 4 vCPUs (AMD EPYC, Intel Xeon).", "r²SCAN relaxation of the glass in the DFT code, 6 runs (106 atoms): 170 to 974 s each on 16 vCPUs (AMD EPYC, Intel Xeon).", "levels of the glass in the DFT code, once with HSE06 and twice with dielectric-dependent PBE0, 6 runs (106 atoms): 231 to 317 s each on 16 vCPUs (AMD EPYC).", "melt and quench of the insulator on the channel with PET-MAD, 10 runs (285 atoms): 745 to 1,762 s each on 16 vCPUs (AMD EPYC, Intel Xeon).", "r²SCAN relaxation of the stack in the DFT code, 10 runs (375 atoms): 302 to 993 s each on 16 vCPUs (AMD EPYC, Intel Xeon)."]}